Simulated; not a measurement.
{"property": "XPS core-level shifts at a defect", "host": "diamond", "formula": "C", "space_group": "Fd-3m", "defect": "Li on a site of C", "symbol": "Li_C(-3)", "charge": -3, "series": ["Core-level shifts of the host's atoms around a guest on a site of C in diamond"], "method": "Every value is calculated by DFT, and not measured, in the plane-wave PAW program VASP 6.6.1. The cell has 216 sites, on a lattice from r²SCAN in our DFT code, with one mean-value k-point, a cutoff of 410 eV and the PAW files C and Li_GW. The start is the lowest state of this charge in an earlier search of many sites, shapes and spins, in r²SCAN and HSE06. Its relaxation is in the meta-GGA r²SCAN, as a closed shell. That state's bonds, charges and core levels are used to choose at most three atoms, within 5.5 Å of the defect. On that structure, r²SCAN, the screened hybrid HSE06 and the GGA PBEsol give each one's binding energy as the difference of two total energies (ΔSCF), without and with a whole core hole. Its electron leaves the cell, the valence electrons relax, and the atoms and the other core electrons are held. The hole has no spin, and there is no spin–orbit coupling. Such an energy holds a constant of the PAW file, so only its shift is given, from a reference in the same supercell. Our own code aligns each cell with the perfect one by its far atoms' core levels, and takes out the potential of a charged defect's images, as Kumagai and Oba's point charges (Phys. Rev. B 89, 195205) in the crystal's calculated static permittivity. The warm-ups start from neutral atoms' density, which in a charged cell draws a harmless warning from VASP's mixer (BRMIX).", "definitions": "A positive shift is to a higher binding energy. It's that between two peaks of one sample, with one Fermi level, in the limit of few defects. A defect that moves the Fermi level also moves all the peaks together, which isn't counted. A charged defect's own potential is counted, with no screening by free carriers or by a nearby defect of the other sign. The initial-state part is from the Kohn–Sham core level in the ground state, and the screening part is the rest, which is negative where the electrons screen the hole better than at the reference. The final state is the one that an SCF with a closed shell reached, and there are no satellites, widths or intensities. Few atoms lie beside a dilute defect, so a shift doesn't show that its peak could be seen. A small v is a vacancy.", "lab_check": "This method missed its lab check, whose mark was a mean miss of 25%. On 36 shifts of a host's atom with one or two known bonds changed, r²SCAN's mean miss was 0.63 eV, or 56% of the measured shifts' mean size (59% in HSE06 and 52% in PBEsol). Of the 34 that were measured at 0.3 eV or more, it gave 33 the right sign and 1 almost no shift, but it gave the smaller shift of Si–H in silicon the wrong sign. All are lines of O, C, Si, Ge or As, so no metal's line was checked, and none was measured at a lone defect in a bulk crystal. They are of the same bond at a surface, at an interface or in a film, where its strain, screening and charge differ. Our shift was too large in 13 of the 14 where our defect was charged (mostly O–H), and too small in 15 of the 22 where it was neutral. On 6 shifts between two forms of a guest, mostly in heavily doped or implanted samples, r²SCAN's mean miss was 2.55 eV (89%), with every sign right. Most of that miss is from two shifts in SiO₂ between forms of opposite charge, which it made about 2.5 times too large.", "known_error": "In our tests in r²SCAN, a cell about twice as large moved 35 shifts at 16 charged defects by a mean 0.02 eV (1.5% of their mean size) and at most 0.08, and 12 shifts at 6 neutral ones by a mean 0.04 eV (6%) and at most 0.15, at a deep defect in silicon. A cutoff of 600 eV with harder PAW files for the light elements moved 20 shifts by a mean 0.01 eV (0.7%). Like atoms' core levels in the perfect cells differ by up to 0.04 eV, and mostly by under 0.01, so a shift of under 0.1 eV means little. Searching 47 defects again, with three times the random moves, found a state that was over 0.1 eV lower at 5 of their 154 stable charges (3%), all in oxides.", "notes": ["Li's own line isn't given, as this defect is the reference for Li's other forms in this crystal.", "With one k-point, atoms that should be alike beside a deep defect in silicon can differ in their places and shifts, and the most shifted of them is the one given. This host has shown the same error."], "lines": [{"line": "C 1s", "atom": "C2", "which": "the C whose bonds the defect changes most, or one of several such, which is on or near a site of its own, 1.7 Å from the nearest part of the defect", "neighbours_in_r²SCAN": "3 C at 1.48 Å and 1 Li at 1.73 Å", "against": "the line of C in the perfect crystal", "shift_eV": {"r²SCAN": -5.85, "HSE06": -6.01, "PBEsol": -5.71}, "agreement_between_methods": "The three methods agree on the sign. They span 0.30 eV, or 5% of their mean size.", "parts_in_r²SCAN_eV": {"initial_state": -5.91, "screening": 0.06}, "alignment_and_images_included_in_r²SCAN_eV": -1.91, "reference_sites_in_r²SCAN": [{"neighbours": "4 C at 1.54 Å"}]}], "structure_in_r²SCAN": {"shape": "One Li lies on a 4-fold site of C, with 4 C at 1.73 Å.", "largest_force_eV_per_Å": 0.02, "nearest_and_most_shifted_atoms": {"columns": "atom, x, y and z (Å from the defect's middle), and initial-state shift (eV; C 1s) from its own site in the perfect crystal, or for one of the defect's own atoms from its reference", "rows": ["Li1 0.000 0.000 0.000 –", "C2 -0.994 0.993 -1.002 -5.91", "C3 -0.993 -1.003 0.994 -5.91", "C4 1.003 0.993 0.995 -5.91", "C5 0.999 -1.000 -0.999 -5.85", "C6 -1.781 1.780 -0.032 -2.64", "C7 0.032 1.780 1.782 -2.64", "C8 -1.781 -0.033 1.782 -2.64", "C9 -0.025 1.781 -1.788 -2.64", "C10 1.789 1.781 0.026 -2.64", "C11 -1.782 0.024 -1.789 -2.64", "C12 -1.782 -1.790 0.026 -2.64", "C13 1.789 0.024 1.783 -2.64", "C14 -0.025 -1.790 1.783 -2.64", "C15 1.787 -0.032 -1.787 -2.64", "C16 0.031 -1.789 -1.787 -2.64"]}, "primitive_cell_Å": ["0.0000 1.7799 -1.7799", "-1.7799 -1.7799 0.0000", "0.0000 1.7799 1.7799"], "supercell_matrix": [[-3, 0, 3], [-3, 0, -3], [-3, -6, -3]], "nearest_image_Å": 10.7}, "run_times": ["r²SCAN relaxation in VASP, with core levels and a triplet's single point (216 atoms): 405 s on 16 vCPUs (AMD EPYC).", "r²SCAN relaxation of the perfect cell in VASP, with core levels and Bader charges (216 atoms): 156 s on 16 vCPUs (AMD EPYC).", "r²SCAN single point in VASP, and its Bader charges in critic2 (216 atoms): 141 s on 16 vCPUs (AMD EPYC).", "r²SCAN single points without a core hole and with each, in VASP, from a semilocal warm-up, 2 runs (216 atoms): 201 to 339 s each on 16 vCPUs (AMD EPYC).", "HSE06 single point without a core hole, in VASP, from a semilocal warm-up, 2 runs (216 atoms): 385 to 388 s each on 16 vCPUs (AMD EPYC).", "HSE06 single point with a core hole, in VASP, from a semilocal warm-up, 2 runs (216 atoms): 319 to 444 s each on 16 vCPUs (AMD EPYC).", "PBEsol single points without a core hole and with each, in VASP, from a semilocal warm-up, 2 runs (216 atoms): 156 to 172 s each on 16 vCPUs (AMD EPYC).", "PBEsol single point without a core hole, in VASP, from a semilocal warm-up (216 atoms): 80 s on 16 vCPUs (AMD EPYC)."]}